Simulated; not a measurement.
{"formula": "Tl3Ac2PuSe6", "space_group": "C2/m", "property": "magnetic ground state among collinear orders", "method": {"name": "r²SCAN+rVV10", "program": "dft", "known_error": "On compounds of Ce, Yb and the actinides in our tests, it told rightly whether a magnet has a net moment or is an antiferromagnet in 29 of 41, and gave moments to 30 of 43 that have no magnetic order."}, "notes": ["The moments are spins alone, and a site's is that within a sphere whose radius is about 0.4 of its atom's shortest bond.", "A partly filled 5f shell has several states in r²SCAN, and a calculation can end in one that is up to 0.1 eV per atom above the lowest, with another gap and another ranking of the magnetic orders.", "The moments on plutonium are the spins alone, without the orbital moment, which opposes the spin and is usually as large or larger. The real moments on plutonium, and their order, may be quite different, or they may vanish. With five 5f electrons plutonium's real moment is about 1 μB at most, and with six it is zero, so a larger spin here doesn't mean a larger real moment.", "r²SCAN puts the filled 5f levels of plutonium too high and the empty ones too low, so the real gap may be much wider than r²SCAN's. The ground state leaves out spin–orbit coupling, which may narrow or close its gap."], "caution": "Some of these results are doubtful; see the notes after them.", "structure": {"cell": {"a": 7.694, "b": 13.37, "c": 8.009, "beta": 108.77}, "sites": [["Tl", "2a", 0, 0, 0], ["Tl", "4g", 0, 0.3327, 0], ["Ac", "4h", 0, 0.1665, 0.5], ["Pu", "2d", 0, 0.5, 0.5], ["Se", "4i", 0.2549, 0, 0.72], ["Se", "8j", 0.2309, 0.3406, 0.7157]], "relaxed_in": "r²SCAN+rVV10", "starting_structure": "a calculated one from the Alexandria database"}, "values": {"magnetic_order": "ferromagnetic", "kind_of_order_is_decided_in_this_method": false, "net_moment_μB_per_formula_unit": 5.0, "magnetisation_T": 0.15, "site_moments_μB": {"Pu": 4.84}, "list_of_orders": [{"order": "spins opposed in all of the Pu–Pu pairs at 7.69 Å, half at 7.71 Å and all at 8.01 Å", "energy_meV_per_magnetic_atom": -132}, {"order": "spins opposed in none of the Pu–Pu pairs at 7.69 Å, all at 7.71 Å and all at 8.01 Å", "energy_meV_per_magnetic_atom": -132}, {"order": "spins opposed in none of the Pu–Pu pairs at 7.69 Å, none at 7.71 Å and all at 8.01 Å", "energy_meV_per_magnetic_atom": -1.0}, {"order": "spins opposed in none of the Pu–Pu pairs at 7.69 Å, all at 7.71 Å and none at 8.01 Å", "energy_meV_per_magnetic_atom": -0.4}, {"order": "parallel spins", "energy_meV_per_magnetic_atom": 0}]}, "ground_state": {"method": "r²SCAN+rVV10", "program": "dft", "energy_above_hull_meV_per_atom": 26}, "notes_on_the_results": {"notes": ["By their coarse meshes of k-points, the list's energies can be several meV off.", "The magnetic order is undecided, since the states that were compared may fill their orbitals differently. The values are for the one that ends lowest.", "This is the lowest state found from six collinear starts. The list's distances and energies, per Pu, are from rougher runs with fewer k-points, on the structure relaxed from parallel spins. With the two compared states relaxed and with the full k-points, the best other state lies 689 meV per Pu higher. The list leaves out further states, from 0.0 up.", "The rougher runs and the final ones disagree by far more than their k-points explain, so they probably reached different fillings of the orbitals. So the differences from parallel spins in the list aren't couplings of the spins, and the order is in doubt.", "The spins lie far apart for so large a coupling. So the final difference probably comes from a distortion or a state that only one of the orders reached.", "Its bands and formation energy have no values with spin–orbit coupling, since the further runs for that didn't find the crystal's gap again, even without the coupling.", "The sizes of their spin moments in μB with the coupling, and in brackets without it, are: Pu 4.66 (4.84), net 4.85 (5.00) per formula unit."]}}